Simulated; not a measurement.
{"formula": "Pu3GeC", "space_group": "P6_3/mmc", "property": "relaxed structure and formation energy", "method": {"name": "r²SCAN", "program": "dft", "known_error": "On compounds of Pa to Cm in our tests, with or without rVV10, it missed over 50 measured formation enthalpies by 0.07 to 0.08 eV per atom and 147 volumes by 2.2% on average."}, "notes": ["A learned potential took the relaxation's first steps, and DFT finished it. No distortion of lower symmetry was looked for, except any that an order of spins or orbitals brings, so the crystal may be unstable against one.", "The values with spin–orbit coupling rest on a further run, with no atom moved and the spins started along c. All the others leave it out. With Pa to Cm we haven't tested the coupling's effect on the formation energy against measurement, and it can differ much between functionals and between programs.", "The hull is built from a list of measured and predicted phases of these elements, in the same method. Most of those were relaxed by a learned potential and then loosely by DFT, which in a few left the potential's cell as it was.", "In our tests the cohesive energies of Th to Cm missed by up to 1 eV per atom.", "The density takes Pu's mass number as 244.", "The states at the Fermi level are averaged over about 0.1 eV.", "Our list of phases has no other structure of this formula, so none was compared.", "A partly filled 5f shell has several states in r²SCAN, and a calculation can end in one that is up to 0.1 eV per atom above the lowest, with another gap and another ranking of the magnetic orders. In our tests, r²SCAN's volumes for metals with moments on plutonium ran from 6% too small to 10% too large.", "The moments on plutonium are the spins alone, without the orbital moment, which opposes the spin and is usually as large or larger. The real moments on plutonium, and their order, may be quite different, and in many such metals they vanish. With five 5f electrons plutonium's real moment is about 1 μB at most, and with six it is zero, so a larger spin here doesn't mean a larger real moment.", "Plutonium has no stable isotope, so this crystal is radioactive.", "DFT can miss strong correlation in the 5f bands of plutonium, so the real states at the Fermi level may be quite different.", "r²SCAN can give a metal moments that are too large, or that the real one lacks, and can choose the wrong order."], "caution": "Some of these results are doubtful; see the notes after them.", "structure": {"cell": {"a": 6.457, "c": 5.886}, "sites": [["Pu", "6h", 0.8292, 0.6584, 0.25], ["Ge", "2c", "1/3", "2/3", 0.25], ["C", "2a", 0, 0, 0]], "relaxed_in": "r²SCAN", "before_relaxation": {"source": "a guess, made by putting other elements into another crystal's structure, and relaxing or resizing it with learned potentials", "left_out_as_compressed": true, "compared_with": "the relaxed cell, which is over 3% larger"}}, "values": {"formation_energy_eV_per_atom": -0.548, "energy_above_hull_meV_per_atom": 0, "cohesive_energy_eV_per_atom": 4.79, "band_gap_eV": 0.0, "states_at_fermi_level_per_eV_per_atom": 0.93, "unenhanced_sommerfeld_coefficient_mJ_per_K2_per_mol_of_atoms": 2.2, "density_g_per_cm3": 12.77, "volume_Å3_per_atom": 21.25, "magnetic_order": "ferromagnetic", "kind_of_order_is_decided_in_this_method": true, "net_moment_μB_per_formula_unit": 16.0, "formation_energy_with_spin_orbit_eV_per_atom": -0.538, "band_gap_with_spin_orbit_eV": 0.0, "states_at_fermi_level_with_spin_orbit_per_eV_per_atom": 1.14, "dimensions_of_bonding": 3, "is_polar": false, "nearest_neighbours_Å": {"Pu–C": 2.41, "Pu–Ge": 3.23}, "neighbours": {"Pu": "2 C at 2.41 Å (75° apart), 8 Pu (2 at 3.15, 2 at 3.31 and 4 at 3.51 Å) and 4 Ge (2 at 3.23 and 2 at 3.46 Å)", "Ge": "12 Pu (6 at 3.23 and 6 at 3.46 Å) [anticuboctahedron]", "C": "6 Pu at 2.41 Å [CPu₆ octahedron, angles 87 to 93°]"}, "lowest_mixture_of_other_formulas": [{"formula": "Pu3Ge", "space_group": "Pm-3m", "share_of_atoms": 0.4, "formation_energy_eV_per_atom": -0.556, "structure_is_from": "the Materials Project"}, {"formula": "Pu2C3", "space_group": "I-43d", "share_of_atoms": 0.333, "formation_energy_eV_per_atom": -0.281, "structure_is_from": "the Materials Project"}, {"formula": "Pu5Ge3", "space_group": "I4/mcm", "share_of_atoms": 0.267, "formation_energy_eV_per_atom": -0.688, "structure_is_by_analogy": true}], "energy_above_that_mixture_meV_per_atom": -48}, "notes_on_the_results": {"notes": ["The formation energy is relative to distorted δ-Pu (not its usual form, antiferromagnetic in r²SCAN, unlike the real metal), diamond Ge and graphite.", "The relaxed crystal is itself among the listed phases, one built by analogy with a form of U₃GeC.", "Spin–orbit coupling's change in the states at the Fermi level is so large that it may come from a sharp peak in the density of states, and is then unreliable."]}, "run_times": {"relaxation_and_ground_state": ["The learned potential PET-OMat, first guess at the structure, which DFT may not use (10 atoms): 10 s on 4 vCPUs (AMD EPYC).", "r²SCAN single point, 5 runs (10 atoms, spin-polarised): from 66 s (4×4×4 k-mesh) to 4.5 min (6×6×6 k-mesh, light settings) on 4 vCPUs (Intel Xeon), summing to 11 min.", "r²SCAN single point, 7 runs (spin-polarised): from 43 s to 3.0 min (both of those: 20 atoms, 108 k-points, light settings) on 16 vCPUs, summing to 9.8 min.", "r²SCAN relaxation, 4 runs (spin-polarised): from 41 s (10 atoms, 252 k-points, 2 steps) to 6.1 min (20 atoms, 100 k-points, 7 steps) on 16 vCPUs, summing to 12 min.", "r²SCAN single point with band energies, 2 runs (10 atoms, 576 k-points, spin-polarised): 57 s (bands at 3 k-points) and 63 s (bands at 102 k-points) on 16 vCPUs (Intel Xeon).", "r²SCAN single point with density of states (10 atoms, 5×5×5 k-mesh, 10×10×10 k-mesh for the density of states, spin-polarised): 27 s on 16 vCPUs (Intel Xeon).", "r²SCAN+SOC single point with density of states (10 atoms, 5×5×5 k-mesh, 10×10×10 k-mesh for the density of states): 5.2 min on 16 vCPUs (Intel Xeon).", "Together these used 8.5 vCPU-hours."]}}